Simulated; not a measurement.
{"formula": "Sr2MnTaO6", "space_group": "C2/m", "property": "orbital make-up of the electronic states", "method": {"name": "r²SCAN+U (U = 1.7 eV on Mn), with Löwdin's projections of the states", "program": "our DFT code", "known_error": "In our tests on eleven compounds of Cr to Ni, VASP's U, which acts on other orbitals than our DFT code's, gave the d states 1 to 9 points more of the valence edge, in one made the lowest empty state another band's, and moved the d states' centre up by up to 0.4 eV and the anion's p down by up to 0.6 in the five where those were compared, while another choice of orbitals often changes a share by 10 to 60% of itself."}, "notes": ["Our DFT code projects the states on free atoms' orbitals, made orthogonal by Löwdin's method, and our own script averages over energy, so counts and shares are approximate.", "A shell's centre is the mean energy of the middle 80% of its filled states, over all its element's atoms, and its marks are the means around their 10% and 90% points. Its count includes its share of the bonds, so a formally empty shell has one too.", "What a shell has below the lowest energy that is counted, as in the 2s bands of N, O and F, is left out, so its count can be short.", "Energies are from the valence-band top, and states are counted down to −12 eV. A shell may have gaps between its marks, so its centre is a mean and needn't be a level. Weight in a distant band can pull a mark far out, and the centre too.", "The U lowers the filled states of the shell that it acts on and raises the empty ones, so these figures depend on its size.", "The shares of the highest filled and the lowest empty state are means over any states that are degenerate with them. Those within 0.3 eV can differ, since a flatter band nearby can outweigh that state.", "The rest of the states lies in shells that aren't named, such as most elements' outer s, or in no orbital, as between the atoms. Most metals' empty p shells aren't projected on, so their neighbours' counts and shares take in part of that weight.", "The empty d shell of Sr is projected on for the shares, and not for the counts.", "The d shell of Sr is wide enough to take in part of the neighbours' states, so its weight in the filled states can be too high.", "These states are calculated without spin–orbit coupling, which would split Ta 5d.", "The remaining notes are on the crystal's structure and ground state.", "In our tests on oxides, the gap in r²SCAN with a U missed measured ones by 0.5 eV on average, and was about as often too wide as too narrow.", "r²SCAN+U can choose the wrong magnetic order, or give one to a crystal that really has none."], "caution": "The crystal's structure or ground state is in some doubt; see the notes after the results.", "values": {"filled_shells": {"Mn 3d": {"electrons_per_atom": 4.9, "centre_eV": -3.97, "lower_mark_eV": -5.9, "upper_mark_eV": -1.1}, "Ta 5d": {"electrons_per_atom": 2.4, "centre_eV": -4.85, "lower_mark_eV": -6.0, "upper_mark_eV": -3.3}, "O 2p": {"electrons_per_atom": 5.1, "centre_eV": -3.39, "lower_mark_eV": -5.7, "upper_mark_eV": -1.7}}, "shares_within_0.3_eV_of_the_valence_band_top_percent": {"O 2p": 48, "Mn 3d": 43, "Ta 5d": 3, "the rest": 6}, "shares_within_0.3_eV_of_the_conduction_band_bottom_percent": {"Mn 3d": 55, "O 2p": 30, "Ta 5d": 6, "Sr 4d": 1, "the rest": 9}, "shares_of_the_highest_filled_state_percent": {"O 2p": 51, "Mn 3d": 41, "Ta 5d": 1, "the rest": 6}, "shares_of_the_lowest_empty_state_percent": {"Mn 3d": 57, "O 2p": 24, "Ta 5d": 8, "Sr 4d": 1, "the rest": 10}}, "structure": {"cell": {"a": 9.771, "b": 5.587, "c": 9.737, "beta": 109.57}, "sites": [["Sr", "4i", 0.1171, 0, 0.3703], ["Sr", "4i", 0.3656, 0, 0.1171], ["Mn", "2a", 0, 0, 0], ["Mn", "2d", 0, 0.5, 0.5], ["Ta", "4i", 0.2579, 0, 0.7452], ["O", "4i", 0.124, 0, 0.8518], ["O", "4i", 0.4175, 0, 0.6521], ["O", "8j", 0.1255, 0.2456, 0.1173], ["O", "8j", 0.1509, 0.2442, 0.6101]], "relaxed_in": "r²SCAN+U (U = 1.7 eV on Mn)", "starting_structure": "a calculated one from the Materials Project"}, "ground_state": {"method": "r²SCAN+U", "program": "our DFT code", "energy_above_hull_meV_per_atom": 0, "magnetic_order": "antiferromagnetic"}, "notes_on_the_results": {"notes": ["The remaining notes are on the crystal's structure and ground state.", "The electrons with a U may settle in several states, and this is the lowest that a search found in this cell."]}, "run_times": {"this_property": ["Our DFT code, r²SCAN+U single point with density of states, 2 runs (40 atoms, 45 k-points, 360-point k-mesh for the density of states, spin-polarised): 6.4 min each on 16 vCPUs (AMD EPYC).", "Of these, the runs added for the analysis of the shells (methods run: r²SCAN+U) used 1.7 vCPU-hours.", "Of these, the runs added for the analysis of the band edges (methods run: r²SCAN+U) used 1.7 vCPU-hours.", "A calculation may also rest on runs that weren't added for it."]}}